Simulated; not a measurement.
{"material": "amorphous Zr₀.₈Si₀.₂O₂ on monolayer WS₂", "family": "amorphous insulators on monolayer channels", "design": {"channel": "WS2", "host": "Zr", "guest": "Si", "share": 0.2, "nitrogen": 0}, "what": "one periodic stack of amorphous Zr₀.₈Si₀.₂O₂ and monolayer WS₂, with two interfaces", "formula": "W12Zr32H8O84S24Si8", "method": "A stack is periodic, with one perfect trigonal prismatic sheet of 12 formula units between the two faces of a film of the insulator. The film was melted and quenched alone by the learned potential PET-MAD, with every mass set to 25 u, and four hydrogens on each face, which extra anions balance (two H₂O in an oxide). Restraints kept it within 21 Å, the anions apart, and each hydrogen on an anion near its face. That potential, with D3's dispersion, laid the sheet on the film and set the stack's height. Then r²SCAN+rVV10 relaxed its atoms for up to about eight steps at Γ, and r²SCAN at one other k-point lined up the sheet and the film's middle by the potentials at their atoms. The insulator's edges are medians over 6 cells of the glass alone, which PET-MAD quenched and r²SCAN relaxed. They are from PBE0 with 1/ε∞ of exact exchange, in one snapshot of PET-MAD's zero-point and 300 K vibrations. The sheet is cut from the 2H crystal, as r²SCAN+rVV10 relaxes that. Its edges are the free sheet's in HSE06, each moved as spin–orbit coupling moves r²SCAN's. The code is our DFT code, but for the crystal, the spin–orbit shifts and the glass's ε∞, which are VASP's.", "check_against_measurements": {"summary": "This method failed its check, against 20 barriers for holes by photoemission on MoS₂ and WS₂ of one or more layers. A change of insulator was 1.31 eV off (root mean square), where 0.5 was allowed and predicting no change gives 1.28. The values were 1.0 eV off, and the worst, one each of TiO₂ and ZnO, 2.5 eV. Three changes of channel on silica were 0.95 eV off, against 0.57. Six conduction edges by internal photoemission were from 0.4 eV too low to 1.4 eV too high. These figures are from before hydrogen was tethered to the anions in the melt. The channel's gap, which the barrier for electrons subtracts, is unchecked, as are the density, the permittivity and the bonds.", "properties": {}}, "caveats": ["The barriers rest on the dipoles of the film's faces, which the potential and the assumed amount of hydrogen set, and the standard errors leave that out. The potential feels no long-range field, and nothing keeps a film unpolarised. So a stack's barriers are for the film's middle, between faces whose own can differ by 2 eV. An insulator that is grown on a sheet may meet it quite differently, and its screening of the sheet's gap isn't included.", "A stack has a gap if r²SCAN gives it over 0.3 eV at its one k-point. The others are averaged in, and the mean is unsound if they are the majority.", "By our own rule, a cell is partly crystallised if its cations' strongest Bragg peak is over half a perfect crystal's. Glassy ones have 0.15 to 0.4 of it, and some lie between.", "The hybrid's gaps of these glasses can miss those of real films by about 2 eV either way. Silica's is 9.9 eV against a measured 8.9 (Afanas'ev and Stesmans, 2000).", "The quick quench leaves defects in some films, such as molecules of water, or silicon with under four anions."], "against_photoemission": "This very pair wasn't compared. In the check's ZrO₂ on monolayer WS₂, the barrier for holes is 0.57 eV below one group's measured value. This design may miss by another amount.", "this_stack": {"electron_barrier_ev": 1.253, "hole_barrier_ev": 2.758, "r2scan_gap_at_one_k_point_ev": 2.458}, "mean_of_all_stacks": {"electron_barrier_ev": 1.439, "hole_barrier_ev": 2.573, "percent_with_a_gap": 100.0}, "partly_crystallised": false, "strongest_bragg_peak_of_the_cations": 0.191, "closest_pair_across_without_hydrogen": {"atoms": "S–O", "angstrom": 2.86}, "hydrogens_on_no_anion": 0, "quench_ps": 14.7, "structure_from_learned_potential": {"lattice_angstrom": [[10.97, 0.0, 0.0], [-5.485, 9.5, 0.0], [0.0, 0.0, 24.424]], "sites_fractional": [["W", 0.176, 0.6567, 0.0708], ["S", 0.8419, 0.3225, 0.0069], ["S", 0.8434, 0.324, 0.1347], ["W", 0.3424, 0.9905, 0.0704], ["S", 0.0096, 0.6568, 0.0067], ["S", 0.0088, 0.6573, 0.1342], ["W", 0.1773, 0.157, 0.0687], ["S", 0.8425, 0.8244, 0.0065], ["S", 0.8428, 0.8242, 0.1347], ["W", 0.3431, 0.4909, 0.0695], ["S", 0.007, 0.1562, 0.0064], ["S", 0.0122, 0.1567, 0.1326], ["W", 0.509, 0.8235, 0.0718], ["S", 0.1751, 0.4902, 0.0062], ["S", 0.1768, 0.4892, 0.1342], ["W", 0.5109, 0.3241, 0.0685], ["S", 0.1761, 0.9894, 0.0056], ["S", 0.1762, 0.9928, 0.1339], ["W", 0.6764, 0.6575, 0.0704], ["S", 0.3435, 0.3248, 0.0045], ["S", 0.3456, 0.3244, 0.1311], ["W", 0.8413, 0.9892, 0.0707], ["S", 0.51, 0.6588, 0.0066], ["S", 0.5086, 0.6551, 0.1347], ["W", 0.6754, 0.1561, 0.0712], ["S", 0.3431, 0.8234, 0.0071], ["S", 0.3415, 0.8241, 0.1351], ["W", 0.8426, 0.4904, 0.0703], ["S", 0.5103, 0.1557, 0.006], ["S", 0.5091, 0.159, 0.134], ["W", 0.0093, 0.8242, 0.0704], ["S", 0.6781, 0.4921, 0.0057], ["S", 0.6751, 0.4895, 0.1337], ["W", 0.0096, 0.3237, 0.0705], ["S", 0.6736, 0.9888, 0.0082], ["S", 0.6772, 0.9914, 0.1357], ["Zr", 0.8601, 0.8192, 0.621], ["O", 0.9323, 0.7969, 0.3031], ["O", 0.1131, 0.4213, 0.7562], ["Zr", 0.6701, 0.1299, 0.6226], ["Zr", 0.9722, 0.386, 0.6957], ["O", 0.4888, 0.1217, 0.646], ["Zr", 0.7443, 0.4975, 0.6827], ["Zr", 0.9371, 0.6793, 0.4983], ["O", 0.5067, 0.5247, 0.3472], ["O", 0.8976, 0.2887, 0.4767], ["Zr", 0.2538, 0.5166, 0.6173], ["O", 0.3832, 0.6194, 0.7704], ["Zr", 0.5895, 0.5572, 0.5809], ["O", 0.9399, 0.6401, 0.412], ["O", 0.3131, 0.2722, 0.3476], ["O", 0.1439, 0.9669, 0.8476], ["Zr", 0.2636, 0.5192, 0.4905], ["O", 0.5961, 0.3849, 0.7409], ["O", 0.2206, 0.8449, 0.6195], ["O", 0.1306, 0.854, 0.5035], ["O", 0.8079, 0.0631, 0.3693], ["O", 0.6965, 0.8508, 0.2875], ["O", 0.1319, 0.8597, 0.7313], ["O", 0.3965, 0.0659, 0.5315], ["O", 0.347, 0.5853, 0.2955], ["O", 0.7392, 0.4046, 0.837], ["O", 0.4063, 0.2553, 0.8634], ["O", 0.2756, 0.1488, 0.6556], ["O", 0.5199, 0.3747, 0.5256], ["O", 0.8785, 0.8199, 0.4727], ["O", 0.4793, 0.1461, 0.3624], ["O", 0.7619, 0.0515, 0.8971], ["O", 0.7164, 0.7745, 0.3877], ["O", 0.0849, 0.3222, 0.6457], ["O", 0.8222, 0.3944, 0.6378], ["Si", 0.5142, 0.4408, 0.4659], ["Zr", 0.9489, 0.6415, 0.3299], ["O", 0.299, 0.3397, 0.7767], ["O", 0.4776, 0.8747, 0.3446], ["Zr", 0.8578, 0.0408, 0.7296], ["O", 0.3825, 0.6437, 0.4048], ["O", 0.0243, 0.5738, 0.8351], ["O", 0.9832, 0.115, 0.4992], ["O", 0.6879, 0.6377, 0.6596], ["Zr", 0.546, 0.2521, 0.8165], ["O", 0.3302, 0.4508, 0.6878], ["O", 0.7271, 0.8436, 0.7449], ["Zr", 0.0167, 0.8662, 0.7887], ["Si", 0.7198, 0.7748, 0.4545], ["O", 0.7805, 0.1031, 0.792], ["O", 0.8152, 0.1903, 0.6922], ["Zr", 0.2132, 0.0597, 0.3596], ["O", 0.1198, 0.584, 0.6574], ["O", 0.3611, 0.4165, 0.4514], ["O", 0.5657, 0.3611, 0.4248], ["O", 0.1087, 0.5895, 0.3551], ["O", 0.9348, 0.0157, 0.6545], ["Zr", 0.3983, 0.3045, 0.7066], ["Zr", 0.5403, 0.7235, 0.335], ["O", 0.8796, 0.483, 0.7422], ["Zr", 0.8736, 0.9275, 0.3311], ["O", 0.0996, 0.2201, 0.8825], ["Zr", 0.8189, 0.0923, 0.4515], ["Zr", 0.9025, 0.326, 0.2856], ["Zr", 0.3168, 0.9802, 0.6956], ["O", 0.2029, 0.8723, 0.3502], ["O", 0.9504, 0.1978, 0.2409], ["O", 0.4683, 0.2903, 0.2575], ["Zr", 0.8808, 0.3704, 0.5496], ["O", 0.7483, 0.4884, 0.3191], ["O", 0.2303, 0.291, 0.2306], ["Zr", 0.097, 0.0207, 0.4854], ["O", 0.0715, 0.0764, 0.2967], ["O", 0.1739, 0.6458, 0.4652], ["O", 0.6502, 0.9396, 0.662], ["O", 0.6834, 0.891, 0.4753], ["Zr", 0.281, 0.4354, 0.3658], ["O", 0.6682, 0.2423, 0.5562], ["Zr", 0.2104, 0.1703, 0.8345], ["Si", 0.5547, 0.8298, 0.6126], ["O", 0.3171, 0.675, 0.5532], ["Si", 0.6739, 0.0382, 0.8418], ["Zr", 0.6255, 0.0821, 0.3475], ["O", 0.2829, 0.1046, 0.4393], ["O", 0.9808, 0.5309, 0.2561], ["O", 0.5202, 0.9322, 0.5766], ["O", 0.1344, 0.4037, 0.4263], ["O", 0.0239, 0.6143, 0.5661], ["O", 0.8595, 0.6696, 0.802], ["O", 0.1007, 0.3337, 0.3162], ["O", 0.3861, 0.4957, 0.5653], ["Zr", 0.5455, 0.3646, 0.3336], ["Zr", 0.0299, 0.1563, 0.5855], ["O", 0.8489, 0.4724, 0.4876], ["Zr", 0.4028, 0.2057, 0.5839], ["O", 0.7953, 0.6452, 0.5615], ["O", 0.9922, 0.9426, 0.5661], ["O", 0.7003, 0.1859, 0.2782], ["Si", 0.2753, 0.4631, 0.7504], ["Si", 0.8731, 0.53, 0.8071], ["O", 0.5687, 0.0992, 0.8479], ["O", 0.6543, 0.7771, 0.5835], ["O", 0.1131, 0.4053, 0.5485], ["Zr", 0.486, 0.1427, 0.4547], ["O", 0.6469, 0.1183, 0.4325], ["O", 0.5649, 0.8665, 0.8252], ["Zr", 0.3056, 0.8442, 0.5284], ["O", 0.3846, 0.9134, 0.4521], ["O", 0.6154, 0.6122, 0.478], ["O", 0.0264, 0.0552, 0.7729], ["O", 0.2197, 0.1805, 0.5491], ["O", 0.3701, 0.1397, 0.7577], ["Si", 0.0942, 0.2219, 0.2693], ["O", 0.5366, 0.386, 0.6345], ["O", 0.9469, 0.698, 0.6549], ["O", 0.4323, 0.9119, 0.7305], ["O", 0.0328, 0.0053, 0.4002], ["Zr", 0.2808, 0.7633, 0.391], ["Zr", 0.978, 0.4614, 0.4227], ["O", 0.4358, 0.7061, 0.652], ["Si", 0.0785, 0.6909, 0.6256], ["Zr", 0.5237, 0.798, 0.7338], ["O", 0.8567, 0.3317, 0.3641], ["O", 0.8519, 0.1704, 0.5791], ["H", 0.2739, 0.5968, 0.279], ["H", 0.3156, 0.2868, 0.2403], ["H", 0.9647, 0.5569, 0.22], ["H", 0.5153, 0.2682, 0.2293], ["H", 0.0736, 0.5301, 0.8191], ["H", 0.4769, 0.8236, 0.8448], ["H", 0.1119, 0.2662, 0.917], ["H", 0.8624, 0.0947, 0.8915]]}, "structure_after_r2scan": {"lattice_angstrom": [[10.97, 0.0, 0.0], [-5.485, 9.5, 0.0], [0.0, 0.0, 24.424]], "sites_fractional": [["W", 0.1613, 0.6064, 0.0618], ["S", 0.828, 0.2727, 0.9976], ["S", 0.828, 0.2734, 0.1263], ["W", 0.328, 0.9397, 0.0617], ["S", 0.9948, 0.6068, 0.9975], ["S", 0.9942, 0.6065, 0.1257], ["W", 0.1615, 0.106, 0.0614], ["S", 0.8277, 0.7733, 0.9976], ["S", 0.8279, 0.7727, 0.1263], ["W", 0.3281, 0.4392, 0.062], ["S", 0.9933, 0.105, 0.9978], ["S", 0.9956, 0.1058, 0.1261], ["W", 0.4944, 0.7726, 0.0628], ["S", 0.1611, 0.4394, 0.9979], ["S", 0.1614, 0.4396, 0.1262], ["W", 0.4953, 0.2728, 0.0607], ["S", 0.1615, 0.9394, 0.9972], ["S", 0.1616, 0.9402, 0.126], ["W", 0.6613, 0.6063, 0.0619], ["S", 0.3276, 0.2731, 0.997], ["S", 0.3299, 0.2722, 0.1247], ["W", 0.8274, 0.9392, 0.0623], ["S", 0.4946, 0.6068, 0.998], ["S", 0.4944, 0.6051, 0.1266], ["W", 0.6614, 0.106, 0.062], ["S", 0.3287, 0.7728, 0.9978], ["S", 0.3272, 0.7731, 0.1264], ["W", 0.8279, 0.4394, 0.0615], ["S", 0.4952, 0.1053, 0.9971], ["S", 0.4946, 0.1069, 0.1258], ["W", 0.9946, 0.7736, 0.0617], ["S", 0.6622, 0.4406, 0.997], ["S", 0.6609, 0.4388, 0.1257], ["W", 0.9943, 0.2724, 0.0622], ["S", 0.6597, 0.9379, 0.9984], ["S", 0.6614, 0.94, 0.1269], ["Zr", 0.8686, 0.8354, 0.6253], ["O", 0.9432, 0.8101, 0.3103], ["O", 0.1337, 0.4554, 0.7569], ["Zr", 0.6747, 0.1486, 0.627], ["Zr", 0.986, 0.4088, 0.6975], ["O", 0.4895, 0.1339, 0.6515], ["Zr", 0.7497, 0.5097, 0.6871], ["Zr", 0.9408, 0.693, 0.4998], ["O", 0.5077, 0.5346, 0.3524], ["O", 0.8964, 0.2994, 0.4797], ["Zr", 0.2661, 0.5385, 0.6203], ["O", 0.4077, 0.6445, 0.7733], ["Zr", 0.5979, 0.5737, 0.5846], ["O", 0.944, 0.6503, 0.4146], ["O", 0.3152, 0.2818, 0.3496], ["O", 0.0993, 0.9804, 0.8483], ["Zr", 0.2724, 0.5365, 0.493], ["O", 0.5982, 0.3955, 0.7434], ["O", 0.2226, 0.8624, 0.6217], ["O", 0.1349, 0.8686, 0.5047], ["O", 0.8147, 0.0813, 0.3679], ["O", 0.7001, 0.8577, 0.2887], ["O", 0.1169, 0.8972, 0.7313], ["O", 0.4059, 0.0801, 0.5337], ["O", 0.3479, 0.5928, 0.2993], ["O", 0.7305, 0.409, 0.8399], ["O", 0.3927, 0.2569, 0.8653], ["O", 0.2794, 0.167, 0.6564], ["O", 0.5269, 0.3921, 0.5288], ["O", 0.8836, 0.8341, 0.4738], ["O", 0.4826, 0.1568, 0.3634], ["O", 0.7842, 0.0844, 0.8882], ["O", 0.7213, 0.7913, 0.3892], ["O", 0.0954, 0.3419, 0.6481], ["O", 0.8351, 0.4172, 0.6409], ["Si", 0.5195, 0.4544, 0.4686], ["Zr", 0.947, 0.6437, 0.3322], ["O", 0.3133, 0.3641, 0.7794], ["O", 0.4805, 0.8819, 0.3463], ["Zr", 0.8712, 0.0645, 0.7275], ["O", 0.3859, 0.6543, 0.4083], ["O", 0.0102, 0.5375, 0.8442], ["O", 0.9858, 0.1288, 0.5017], ["O", 0.6946, 0.6498, 0.6625], ["Zr", 0.5364, 0.2584, 0.8201], ["O", 0.3432, 0.4717, 0.6896], ["O", 0.7925, 0.8626, 0.7477], ["Zr", 0.9783, 0.8779, 0.7864], ["Si", 0.7248, 0.7899, 0.4558], ["O", 0.7185, 0.0578, 0.7811], ["O", 0.8246, 0.2145, 0.6959], ["Zr", 0.2128, 0.0685, 0.3604], ["O", 0.1291, 0.6041, 0.659], ["O", 0.3652, 0.4284, 0.4547], ["O", 0.5671, 0.3709, 0.4277], ["O", 0.1153, 0.6024, 0.3581], ["O", 0.9393, 0.0368, 0.6535], ["Zr", 0.403, 0.32, 0.7086], ["Zr", 0.5437, 0.7318, 0.3366], ["O", 0.8831, 0.4895, 0.7468], ["Zr", 0.8784, 0.941, 0.3308], ["O", 0.0875, 0.2524, 0.8774], ["Zr", 0.8261, 0.108, 0.4509], ["Zr", 0.9092, 0.3285, 0.2879], ["Zr", 0.3063, 0.9929, 0.6984], ["O", 0.2142, 0.8881, 0.3533], ["O", 0.9605, 0.208, 0.2401], ["O", 0.4752, 0.3047, 0.2591], ["Zr", 0.8885, 0.3866, 0.5533], ["O", 0.7448, 0.5035, 0.3217], ["O", 0.2403, 0.308, 0.2304], ["Zr", 0.1, 0.0344, 0.4868], ["O", 0.0788, 0.0857, 0.2959], ["O", 0.1785, 0.6596, 0.468], ["O", 0.6585, 0.9524, 0.6731], ["O", 0.6905, 0.9077, 0.4767], ["Zr", 0.2828, 0.4445, 0.3693], ["O", 0.6725, 0.2624, 0.5637], ["Zr", 0.1965, 0.1851, 0.8351], ["Si", 0.5655, 0.8476, 0.6212], ["O", 0.3245, 0.6942, 0.5561], ["Si", 0.6624, 0.0405, 0.8434], ["Zr", 0.6244, 0.0886, 0.3478], ["O", 0.2845, 0.1133, 0.4404], ["O", 0.9765, 0.5304, 0.2588], ["O", 0.5356, 0.9532, 0.5853], ["O", 0.138, 0.4148, 0.4302], ["O", 0.031, 0.6315, 0.5677], ["O", 0.8776, 0.6759, 0.8082], ["O", 0.1041, 0.3367, 0.3187], ["O", 0.3949, 0.516, 0.5676], ["Zr", 0.5448, 0.3741, 0.336], ["Zr", 0.0382, 0.1742, 0.5863], ["O", 0.8524, 0.4855, 0.4915], ["Zr", 0.4112, 0.2206, 0.5861], ["O", 0.8017, 0.6639, 0.5639], ["O", 0.998, 0.9571, 0.5685], ["O", 0.7069, 0.1941, 0.2802], ["Si", 0.2943, 0.4897, 0.7526], ["Si", 0.8752, 0.5281, 0.8129], ["O", 0.5607, 0.1043, 0.8513], ["O", 0.6638, 0.796, 0.5905], ["O", 0.1199, 0.4234, 0.5507], ["Zr", 0.4873, 0.151, 0.455], ["O", 0.651, 0.1296, 0.4326], ["O", 0.56, 0.8644, 0.838], ["Zr", 0.3071, 0.8585, 0.5304], ["O", 0.3898, 0.9251, 0.4547], ["O", 0.6214, 0.627, 0.4791], ["O", 0.0403, 0.1081, 0.7708], ["O", 0.2275, 0.1938, 0.5497], ["O", 0.3687, 0.1529, 0.7595], ["Si", 0.1044, 0.2331, 0.2688], ["O", 0.543, 0.4001, 0.6369], ["O", 0.9518, 0.7101, 0.6578], ["O", 0.4124, 0.9116, 0.7365], ["O", 0.0344, 0.0232, 0.4018], ["Zr", 0.2856, 0.7748, 0.3932], ["Zr", 0.9836, 0.4741, 0.4266], ["O", 0.4413, 0.7255, 0.6581], ["Si", 0.0825, 0.7063, 0.6272], ["Zr", 0.5359, 0.8377, 0.7445], ["O", 0.866, 0.3559, 0.3656], ["O", 0.859, 0.1905, 0.5836], ["H", 0.2773, 0.6068, 0.2817], ["H", 0.327, 0.3055, 0.2392], ["H", 0.9673, 0.5558, 0.2216], ["H", 0.5325, 0.2988, 0.2305], ["H", 0.0709, 0.5166, 0.8223], ["H", 0.4864, 0.8025, 0.8626], ["H", 0.112, 0.3169, 0.9078], ["H", 0.8846, 0.1445, 0.8805]]}, "definitions": "The barrier for holes is the channel's valence edge less the insulator's, and that for electrons is the insulator's conduction edge less the channel's. By our own rule, the glass's valence edge passes over one filled level for every 20 anions, which in oxides usually puts it 0.2 to 0.7 eV under the highest, and with nitrogen can put it further. Its conduction edge passes over up to as many empty levels that are spread over fewer than ten atoms.", "run_times": ["r²SCAN and HSE06 on the channel in our DFT code, 2 runs (3 to 12 atoms): 22 to 28 s each on 16 vCPUs (AMD EPYC, Intel Xeon).", "melt, quench and vibrations of the glass with PET-MAD, 6 runs (105 atoms): 1,976 to 2,163 s each on 4 vCPUs (AMD EPYC).", "r²SCAN relaxation of the glass in our DFT code, 6 runs (105 atoms): 172 to 545 s each on 16 vCPUs (AMD EPYC, Intel Xeon).", "levels of the glass in our DFT code, once with HSE06 and twice with dielectric-dependent PBE0, 6 runs (105 atoms): 219 to 463 s each on 16 vCPUs (AMD EPYC, Intel Xeon).", "melt and quench of the film with PET-MAD, 16 runs (132 atoms): 818 to 2,270 s each on 4 vCPUs (AMD EPYC, Intel Xeon).", "relaxation of the sheet on the film with PET-MAD and D3, 16 runs (168 atoms): 542 to 811 s each on 4 vCPUs (AMD EPYC).", "r²SCAN+rVV10 relaxation of the stack in our DFT code, 16 runs (168 atoms): 67 to 172 s each on 16 vCPUs (AMD EPYC, Intel Xeon)."]}